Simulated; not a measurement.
{"formula": "K2CaSi2O5(CO3)", "space_group": "P6_322", "property": "electric field gradients and quadrupole couplings", "method": {"name": "r²SCAN", "program": "dft", "known_error": "In our tests on 74 crystals, 83 quadrupole couplings of various elements lay typically 10% from the measured ones, and within 25% four times in five, though small ones can be far off."}, "notes": ["The gradients are for atoms at rest. Vzz is the tensor's principal value of largest size. A coupling is the size of eQVzz/h, for the isotope's tabulated quadrupole moment Q (Stone, IAEA, INDC(NDS)-0833, 2021). A site's number counts its element's sites in the structure's order.", "The remaining notes are on the crystal's structure and ground state.", "The gap in r²SCAN is typically 20 to 30% too narrow, by our tests."], "caution": "Some of these results are doubtful; see the notes after them.", "structure": {"cell": {"a": 5.035, "c": 17.917}, "sites": [["K", "4e", 0, 0, 0.1296], ["Ca", "2c", "1/3", "2/3", 0.25], ["Si", "4f", "1/3", "2/3", 0.0337], ["C", "2d", "1/3", "2/3", 0.75], ["O", "4f", "1/3", "2/3", 0.1216], ["O", "6g", 0.4037, 0, 0], ["O", "6h", 0.8138, 0.6276, 0.25]], "relaxed_in": "r²SCAN", "starting_structure": "a calculated one from the Open Quantum Materials Database"}, "values": {"sites": {"K": {"Vzz_1e21_V_per_m2": -0.52, "asymmetry": 0.0, "Vzz_axis": "along c", "isotope": "39K", "quadrupole_coupling_size_MHz": 0.755, "highest_NQR_line_MHz": 0.378}, "Ca": {"Vzz_1e21_V_per_m2": -2.35, "asymmetry": 0.0, "isotope": "43Ca", "quadrupole_coupling_size_MHz": 2.32, "highest_NQR_line_MHz": 0.498}, "Si": {"Vzz_1e21_V_per_m2": -3.94, "asymmetry": 0.0}, "C": {"Vzz_1e21_V_per_m2": 3.22, "asymmetry": 0.0}, "O1": {"Vzz_1e21_V_per_m2": 4.15, "asymmetry": 0.0, "isotope": "17O", "quadrupole_coupling_size_MHz": 2.57, "highest_NQR_line_MHz": 0.77}, "O2": {"Vzz_1e21_V_per_m2": 8.9, "asymmetry": 0.3, "isotope": "17O", "quadrupole_coupling_size_MHz": 5.51, "highest_NQR_line_MHz": 1.62}, "O3": {"Vzz_1e21_V_per_m2": 10.8, "asymmetry": 0.9, "isotope": "17O", "quadrupole_coupling_size_MHz": 6.7, "highest_NQR_line_MHz": 1.8}}}, "ground_state": {"method": "r²SCAN", "program": "dft", "energy_above_hull_meV_per_atom": 0, "magnetic_order": "none"}, "notes_on_the_results": {"notes": ["Where the asymmetry is near 1, Vzz's sign and axis say little."]}, "run_times": {"this_property": ["r²SCAN single point with electric field gradients (28 atoms, 192 k-points): 17 s on 16 vCPUs (Intel Xeon)."]}}